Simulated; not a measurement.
{"series": "Ar at the interfaces of Cu (fcc)", "what_changes": "the other material or the faces that meet", "about": "These values are gathered from the members' own records, and the series may have further members that aren't given here. A pair of members is compared in the methods that have both. The methods disagree on it if two put it in opposite orders, each by more than any stated margin, and it's otherwise too close to tell if one is within that margin. Signs are counted likewise. A percentage is null where the mean size is within the margin. Agreement between methods doesn't show that they're right.", "quantities": [{"quantity": "segregation energy, in eV: the guest's lowest form at the interface less its lowest in the bulk, so negative where it's bound", "methods_and_checks": ["r²SCAN relaxations, from a learned potential's search, with the other methods as single points on those structures, scaled to their own lattices. They're at 0 K, with one guest in a small periodic cell. In our tests on 6 cases at interfaces, twice the area moved the lowest segregation energy by 0.04 eV on average (8% of the mean size, and at most 0.11 eV), and the change in the work of separation by 0.07 eV on average (8% of the mean size, and at most 0.18 eV). Harder searches on other potentials found a form over 0.05 eV lower, in the bulk or at the interface, in none of 20 random cases, and on the faces in 4 of 20. None of those tests had a compound wire or SiO2. Too few measurements could be compared to pass or fail our segregation energies at interfaces. Against the only one, a loosely measured enthalpy at Al's interface with Al₂O₃, r²SCAN bound the guest too weakly, by 57% of the measured size."], "members": [{"member": "coincidence interface of Cu(111) with N-terminated TiN(111)", "r²SCAN": -0.76, "PBEsol": -0.62, "RPBE": -0.9}, {"member": "coincidence interface of Cu(111) with β-Si3N4(0001)", "r²SCAN": -2.28, "PBEsol": -2.15, "RPBE": -2.11}, {"member": "coincidence interface of Cu(111) with Ru(0001)", "r²SCAN": -0.54, "PBEsol": -0.51, "RPBE": -0.48}, {"member": "coincidence interface of Cu(111) with bcc Ta(110)", "r²SCAN": -0.53, "PBEsol": -0.51, "RPBE": -0.71}, {"member": "coincidence interface of Cu(111) with Ta-terminated trigonal Ta2N(0001)", "r²SCAN": -0.34, "PBEsol": -0.35, "RPBE": -0.53}], "agreement": {"margin": 0.05, "all methods": {"on_each_member's_sign": {"agree": 5, "disagree": 0}, "on_each_pair's_order": {"agree": 8, "disagree": 0, "too_close_to_tell": 2}}, "PBEsol against r²SCAN": {"on_each_member's_sign": {"agree": 5, "disagree": 0}, "on_each_pair's_order": {"agree": 9, "disagree": 0, "too_close_to_tell": 1}, "mean_difference": 0.062, "mean_absolute_difference_as_percent_of_the_mean_size": 7.4, "mean_absolute_difference_in_changes_between_members_as_percent_of_their_mean_size": 10.0}, "RPBE against r²SCAN": {"on_each_member's_sign": {"agree": 5, "disagree": 0}, "on_each_pair's_order": {"agree": 8, "disagree": 0, "too_close_to_tell": 2}, "mean_difference": -0.056, "mean_absolute_difference_as_percent_of_the_mean_size": 16.6, "mean_absolute_difference_in_changes_between_members_as_percent_of_their_mean_size": 23.4}}}, {"quantity": "change in the ideal work of separation, in eV for each guest, when the interface is parted into two free faces, with the guest on the face of the wire", "methods_and_checks": ["r²SCAN relaxations, from a learned potential's search, with the other methods as single points on those structures, scaled to their own lattices. They're at 0 K, with one guest in a small periodic cell. In our tests on 6 cases at interfaces, twice the area moved the lowest segregation energy by 0.04 eV on average (8% of the mean size, and at most 0.11 eV), and the change in the work of separation by 0.07 eV on average (8% of the mean size, and at most 0.18 eV). Harder searches on other potentials found a form over 0.05 eV lower, in the bulk or at the interface, in none of 20 random cases, and on the faces in 4 of 20. None of those tests had a compound wire or SiO2. This sort missed its lab check, of the sign of a guest's effect on adhesion. With the guest in the lowest form that counted on either face, r²SCAN (in some cases r²SCAN+rVV10) had the right sign in 12 of 13 cases where it lowers a measured adhesion, and in 6 of 11 where it raises one (3 of 11 before we found values on oxides' faces unsound, and stopped counting them). With the guest kept on the wire's face those were 9 of 13 and 9 of 11. Most of the measurements are loose, and a bare face can be far more reactive than a real one."], "members": [{"member": "coincidence interface of Cu(111) with N-terminated TiN(111)", "r²SCAN": -5.27, "PBEsol": -5.22, "RPBE": -4.87}, {"member": "coincidence interface of Cu(111) with β-Si3N4(0001)", "note": "The clean Cu parts more easily within itself, so this isn't where the joint would break, and its own atoms may also gain by staying on the other face. So its faces are metastable, and the value of a guest that disturbs them is unsure by up to about 0.7 eV. The bare Si3N4 is rough and soft. ", "r²SCAN": -3.79, "PBEsol": -3.69, "RPBE": -3.64}, {"member": "coincidence interface of Cu(111) with Ru(0001)", "note": "The clean Cu parts more easily within itself, so this isn't where the joint would break, and its own atoms may also gain by staying on the other face.", "r²SCAN": -5.49, "PBEsol": -5.33, "RPBE": -5.29}, {"member": "coincidence interface of Cu(111) with bcc Ta(110)", "note": "The clean Cu parts more easily within itself, so this isn't where the joint would break, and its own atoms may also gain by staying on the other face.", "r²SCAN": -5.5, "PBEsol": -5.32, "RPBE": -5.06}, {"member": "coincidence interface of Cu(111) with Ta-terminated trigonal Ta2N(0001)", "note": "The clean Cu parts more easily within itself, so this isn't where the joint would break, and its own atoms may also gain by staying on the other face.", "r²SCAN": -5.69, "PBEsol": -5.48, "RPBE": -5.24}], "agreement": {"margin": 0.05, "all methods": {"on_each_member's_sign": {"agree": 5, "disagree": 0}, "on_each_pair's_order": {"agree": 8, "disagree": 0, "too_close_to_tell": 2}}, "PBEsol against r²SCAN": {"on_each_member's_sign": {"agree": 5, "disagree": 0}, "on_each_pair's_order": {"agree": 9, "disagree": 0, "too_close_to_tell": 1}, "mean_difference": 0.14, "mean_absolute_difference_as_percent_of_the_mean_size": 2.7, "mean_absolute_difference_in_changes_between_members_as_percent_of_their_mean_size": 9.9}, "RPBE against r²SCAN": {"on_each_member's_sign": {"agree": 5, "disagree": 0}, "on_each_pair's_order": {"agree": 8, "disagree": 0, "too_close_to_tell": 2}, "mean_difference": 0.328, "mean_absolute_difference_as_percent_of_the_mean_size": 6.4, "mean_absolute_difference_in_changes_between_members_as_percent_of_their_mean_size": 20.8}}}, {"quantity": "change in the ideal work of separation, in eV for each guest, when the interface is parted into two free faces, with the guest on the face of the other material", "methods_and_checks": ["r²SCAN relaxations, from a learned potential's search, with the other methods as single points on those structures, scaled to their own lattices. They're at 0 K, with one guest in a small periodic cell. In our tests on 6 cases at interfaces, twice the area moved the lowest segregation energy by 0.04 eV on average (8% of the mean size, and at most 0.11 eV), and the change in the work of separation by 0.07 eV on average (8% of the mean size, and at most 0.18 eV). Harder searches on other potentials found a form over 0.05 eV lower, in the bulk or at the interface, in none of 20 random cases, and on the faces in 4 of 20. None of those tests had a compound wire or SiO2. This sort missed its lab check, of the sign of a guest's effect on adhesion. With the guest in the lowest form that counted on either face, r²SCAN (in some cases r²SCAN+rVV10) had the right sign in 12 of 13 cases where it lowers a measured adhesion, and in 6 of 11 where it raises one (3 of 11 before we found values on oxides' faces unsound, and stopped counting them). With the guest kept on the wire's face those were 9 of 13 and 9 of 11. Most of the measurements are loose, and a bare face can be far more reactive than a real one."], "members": [{"member": "coincidence interface of Cu(111) with N-terminated TiN(111)", "r²SCAN": -5.26, "PBEsol": -5.21, "RPBE": -4.89}, {"member": "coincidence interface of Cu(111) with β-Si3N4(0001)", "note": "The clean Cu parts more easily within itself, so this isn't where the joint would break, and its own atoms may also gain by staying on the other face. So its faces are metastable, and the value of a guest that disturbs them is unsure by up to about 0.7 eV. The bare Si3N4 is rough and soft. ", "r²SCAN": -3.79, "PBEsol": -3.72, "RPBE": -3.63}, {"member": "coincidence interface of Cu(111) with Ru(0001)", "note": "The clean Cu parts more easily within itself, so this isn't where the joint would break, and its own atoms may also gain by staying on the other face.", "r²SCAN": -5.49, "PBEsol": -5.33, "RPBE": -5.29}, {"member": "coincidence interface of Cu(111) with bcc Ta(110)", "note": "The clean Cu parts more easily within itself, so this isn't where the joint would break, and its own atoms may also gain by staying on the other face.", "r²SCAN": -5.46, "PBEsol": -5.31, "RPBE": -5.09}, {"member": "coincidence interface of Cu(111) with Ta-terminated trigonal Ta2N(0001)", "note": "The clean Cu parts more easily within itself, so this isn't where the joint would break, and its own atoms may also gain by staying on the other face.", "r²SCAN": -5.69, "PBEsol": -5.49, "RPBE": -5.25}], "agreement": {"margin": 0.05, "all methods": {"on_each_member's_sign": {"agree": 5, "disagree": 0}, "on_each_pair's_order": {"agree": 8, "disagree": 0, "too_close_to_tell": 2}}, "PBEsol against r²SCAN": {"on_each_member's_sign": {"agree": 5, "disagree": 0}, "on_each_pair's_order": {"agree": 9, "disagree": 0, "too_close_to_tell": 1}, "mean_difference": 0.126, "mean_absolute_difference_as_percent_of_the_mean_size": 2.5, "mean_absolute_difference_in_changes_between_members_as_percent_of_their_mean_size": 9.7}, "RPBE against r²SCAN": {"on_each_member's_sign": {"agree": 5, "disagree": 0}, "on_each_pair's_order": {"agree": 8, "disagree": 0, "too_close_to_tell": 2}, "mean_difference": 0.308, "mean_absolute_difference_as_percent_of_the_mean_size": 6.0, "mean_absolute_difference_in_changes_between_members_as_percent_of_their_mean_size": 18.1}}}]}